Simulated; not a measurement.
{"formula": "SiSe2", "space_group": "P2_1/c", "property": "phonon spectrum", "method": {"name": "harmonic phonons by finite displacements in r²SCAN+rVV10", "program": "The DFT code for the forces and phonopy 4.13 for the interpolation, with our own scripts for the force constants and sums", "known_error": "In our tests of r²SCAN on insulators without moments, the highest optical frequency at Γ, without any longitudinal shift, was typically 1.3% from the measured one (91 crystals) and the entropy at 298 K 1.2% (62), with nine in ten within about 6 and 4%, but one soft polar mode was 30% too low."}, "notes": ["The force constants are from frozen waves at 8 distinct wavevectors, on a superlattice that is at least 12 Å across.", "The LO–TO splitting is from Born charges and ε∞ found by perturbation theory with r²SCAN.", "The sums over the modes are given whether or not the crystal survives to each temperature, and leave out anharmonicity and thermal expansion.", "An instability between the calculated wavevectors could be missed, as could a weak one to a uniform strain.", "The Debye temperature is that of a Debye spectrum with the same mean frequency, and can lie far from the usual one, which rests on the sound waves.", "The dispersion's lines are in the reciprocal axes of the conventional cell, and run from Γ up to the wave that doubles the primitive cell. A point with * is interpolated, which is least sure for the lowest branches, and can make a real mode imaginary. At ζ = 0 the longitudinal modes have their shift for that direction.", "Wavevectors q are in the reciprocal axes of the conventional cell.", "The remaining notes are on the crystal's structure and ground state.", "The gap in r²SCAN+rVV10 is typically 20 to 30% too narrow, by our tests."], "caution": "Some of these results are doubtful; see the notes after them.", "values": {"has_imaginary_modes": false, "highest_frequency_cm-1": 508, "optical_frequencies_at_gamma_cm-1": [28, 31, 42, 42, 45, 51, 53, 54, 58, 61, 65, 69, 75, 82, 83, 85, 85, 91, 97, 98, 102, 105, 106, 114, 122, 126, 126, 128, 130, 130, 137, 140, 148, 164, 175, 176, 189, 204, 212, 221, 228, 233, 236, 241, 242, 342, 347, 348, 354, 355, 357, 374, 374, 380, 421, 429, 435, 444, 446, 451, 460, 465, 466, 468, 472, 475, 482, 494, 494], "frequencies_at_zone_boundary_cm-1": {"q = (0, 1/2, 0)": [15, 15, 19, 19, 28, 28, 44, 44, 52, 52, 58, 58, 69, 69, 73, 73, 75, 75, 86, 86, 94, 94, 103, 103, 107, 107, 114, 114, 126, 126, 130, 130, 133, 133, 144, 144, 168, 168, 184, 184, 208, 208, 225, 225, 235, 235, 241, 241, 344, 344, 352, 352, 356, 356, 374, 374, 420, 420, 436, 436, 444, 444, 459, 459, 465, 465, 472, 472, 480, 480, 494, 494], "q = (1/2, 0, 0)": [16, 26, 29, 34, 40, 47, 47, 48, 48, 52, 58, 58, 70, 70, 70, 75, 77, 82, 86, 86, 93, 93, 93, 101, 102, 104, 113, 122, 123, 125, 125, 130, 130, 136, 138, 149, 165, 174, 178, 190, 204, 212, 223, 228, 233, 236, 242, 242, 342, 346, 348, 354, 355, 356, 373, 374, 380, 412, 420, 427, 435, 445, 453, 456, 466, 468, 468, 477, 482, 489, 501, 502], "q = (1/2, 1/2, 0)": [21, 21, 33, 33, 41, 41, 47, 47, 51, 51, 58, 58, 69, 69, 75, 75, 78, 78, 85, 85, 93, 93, 98, 98, 105, 105, 114, 114, 124, 124, 128, 128, 133, 133, 145, 145, 168, 168, 185, 185, 208, 208, 226, 226, 235, 235, 242, 242, 343, 343, 351, 351, 356, 356, 373, 373, 393, 393, 426, 426, 440, 440, 458, 458, 463, 463, 474, 474, 486, 486, 501, 501], "q = (0, 0, 1/2)": [25, 25, 43, 43, 46, 46, 47, 47, 56, 56, 61, 61, 70, 70, 76, 76, 80, 80, 85, 85, 95, 95, 103, 103, 107, 107, 116, 116, 122, 122, 128, 128, 140, 140, 142, 142, 150, 150, 181, 181, 209, 209, 225, 225, 235, 235, 241, 241, 345, 345, 352, 352, 355, 355, 376, 376, 397, 397, 429, 429, 444, 444, 459, 459, 465, 465, 478, 478, 486, 486, 501, 501], "q = (0, 1/2, 1/2)": [26, 26, 40, 40, 46, 46, 51, 51, 53, 53, 61, 61, 68, 68, 78, 78, 80, 80, 89, 89, 95, 95, 100, 100, 107, 107, 117, 117, 125, 125, 126, 126, 139, 139, 143, 143, 150, 150, 181, 181, 209, 209, 225, 225, 235, 235, 241, 241, 345, 345, 352, 352, 355, 355, 376, 376, 397, 397, 429, 429, 445, 445, 455, 455, 473, 473, 474, 474, 487, 487, 501, 501], "q = (1/2, 1/2, 1/2)": [42, 42, 44, 44, 49, 49, 51, 51, 54, 54, 64, 64, 65, 65, 78, 78, 79, 79, 89, 89, 93, 93, 98, 98, 102, 102, 114, 114, 123, 123, 126, 126, 139, 139, 143, 143, 151, 151, 183, 183, 210, 210, 226, 226, 235, 235, 242, 242, 345, 345, 352, 352, 355, 355, 376, 376, 394, 394, 425, 425, 448, 448, 459, 459, 472, 472, 474, 474, 489, 489, 508, 508], "q = (1/2, 0, 1/2)": [43, 43, 45, 45, 47, 47, 50, 50, 56, 56, 58, 58, 73, 73, 77, 77, 79, 79, 86, 86, 92, 92, 100, 100, 105, 105, 113, 113, 119, 119, 128, 128, 140, 140, 142, 142, 151, 151, 183, 183, 210, 210, 226, 226, 235, 235, 242, 242, 345, 345, 352, 352, 355, 355, 376, 376, 394, 394, 426, 426, 446, 446, 461, 461, 468, 468, 478, 478, 487, 487, 508, 508]}, "dispersion_cm-1": {"(ζ, 0, 0)": {"ζ = 0": [0, 0, 0, 28, 31, 42, 42, 45, 51, 53, 54, 58, 61, 65, 69, 75, 82, 83, 85, 85, 91, 97, 98, 102, 105, 106, 114, 122, 126, 126, 128, 130, 130, 137, 140, 148, 164, 175, 176, 189, 204, 212, 221, 228, 233, 236, 241, 242, 342, 347, 348, 354, 355, 357, 374, 374, 380, 421, 429, 439, 444, 446, 460, 465, 465, 467, 468, 472, 475, 485, 494, 494], "ζ = 1/4*": [10, 20, 29, 31, 33, 35, 43, 50, 50, 55, 56, 57, 65, 67, 70, 75, 80, 82, 82, 89, 92, 95, 96, 102, 104, 105, 114, 122, 124, 125, 127, 129, 130, 137, 139, 149, 164, 175, 177, 189, 204, 212, 223, 228, 233, 236, 241, 242, 342, 347, 348, 354, 355, 356, 373, 374, 380, 416, 428, 428, 438, 445, 457, 459, 464, 467, 467, 477, 481, 487, 497, 499], "ζ = 1/2": [16, 26, 29, 34, 40, 47, 47, 48, 48, 52, 58, 58, 70, 70, 70, 75, 77, 82, 86, 86, 93, 93, 93, 101, 102, 104, 113, 122, 123, 125, 125, 130, 130, 136, 138, 149, 165, 174, 178, 190, 204, 212, 223, 228, 233, 236, 242, 242, 342, 346, 348, 354, 355, 356, 373, 374, 380, 412, 420, 427, 435, 445, 453, 456, 466, 468, 468, 477, 482, 489, 501, 502]}, "(0, ζ, 0)": {"ζ = 0": [0, 0, 0, 28, 31, 42, 42, 45, 51, 53, 54, 58, 61, 65, 69, 75, 82, 83, 85, 85, 91, 97, 98, 103, 105, 106, 114, 122, 125, 126, 128, 130, 130, 137, 140, 148, 164, 175, 176, 189, 204, 212, 221, 228, 233, 236, 241, 242, 342, 347, 348, 354, 355, 357, 374, 374, 419, 421, 435, 437, 444, 446, 451, 462, 466, 468, 472, 472, 475, 482, 494, 494], "ζ = 1/4*": [8, 11, 11, 24, 31, 36, 40, 48, 49, 52, 57, 60, 62, 68, 70, 74, 78, 80, 85, 86, 93, 95, 102, 103, 104, 108, 112, 119, 125, 126, 129, 130, 131, 136, 141, 147, 165, 171, 180, 188, 205, 210, 223, 227, 234, 236, 241, 242, 343, 345, 350, 353, 355, 356, 374, 374, 419, 420, 435, 437, 443, 445, 454, 462, 465, 466, 472, 472, 477, 482, 494, 494], "ζ = 1/2": [15, 15, 19, 19, 28, 28, 44, 44, 52, 52, 58, 58, 69, 69, 73, 73, 75, 75, 86, 86, 94, 94, 103, 103, 107, 107, 114, 114, 126, 126, 130, 130, 133, 133, 144, 144, 168, 168, 184, 184, 208, 208, 225, 225, 235, 235, 241, 241, 344, 344, 352, 352, 356, 356, 374, 374, 420, 420, 436, 436, 444, 444, 459, 459, 465, 465, 472, 472, 480, 480, 494, 494]}, "(0, 0, ζ)": {"ζ = 0": [0, 0, 0, 28, 31, 42, 42, 45, 51, 53, 54, 58, 61, 65, 69, 75, 82, 83, 85, 85, 91, 97, 98, 102, 105, 106, 114, 122, 126, 126, 128, 130, 130, 137, 140, 148, 164, 175, 176, 189, 204, 212, 221, 228, 233, 236, 241, 242, 342, 347, 350, 354, 355, 357, 374, 380, 389, 421, 429, 444, 446, 446, 454, 460, 465, 468, 470, 472, 475, 483, 494, 494], "ζ = 1/4*": [14, 25, 30, 34, 40, 42, 46, 48, 50, 56, 57, 62, 64, 68, 75, 79, 79, 81, 88, 88, 90, 95, 98, 101, 103, 107, 117, 117, 122, 126, 128, 129, 133, 138, 141, 147, 157, 166, 178, 186, 206, 210, 223, 227, 233, 236, 241, 241, 344, 346, 351, 354, 354, 356, 375, 378, 389, 408, 428, 436, 442, 449, 454, 460, 463, 470, 475, 476, 481, 484, 497, 498], "ζ = 1/2": [25, 25, 43, 43, 46, 46, 47, 47, 56, 56, 61, 61, 70, 70, 76, 76, 80, 80, 85, 85, 95, 95, 103, 103, 107, 107, 116, 116, 122, 122, 128, 128, 140, 140, 142, 142, 150, 150, 181, 181, 209, 209, 225, 225, 235, 235, 241, 241, 345, 345, 352, 352, 355, 355, 376, 376, 397, 397, 429, 429, 444, 444, 459, 459, 465, 465, 478, 478, 486, 486, 501, 501]}}, "density_of_states": {"bin_width_cm-1": 40, "percent_of_modes": [5, 19, 15, 12, 4, 8, 3, 0, 8, 5, 4, 11, 5]}, "mean_frequency_cm-1": 218, "mean_frequency_by_element_cm-1": {"Si": 368, "Se": 143}, "debye_temperature_of_the_mean_frequency_K": 418, "widest_gap_cm-1": 100, "branch_groups": [{"branches": 40, "range_cm-1": [0, 190], "kinetic_energy_percent": {"Se": 90, "Si": 10}}, {"branches": 2, "range_cm-1": [204, 212], "kinetic_energy_percent": {"Se": 99}}, {"branches": 6, "range_cm-1": [221, 242], "kinetic_energy_percent": {"Se": 98}}, {"branches": 6, "range_cm-1": [342, 357], "kinetic_energy_percent": {"Si": 82, "Se": 18}}, {"branches": 18, "range_cm-1": [373, 508], "kinetic_energy_percent": {"Si": 83, "Se": 17}}], "zero_point_energy_meV_per_atom": 40.6, "vibrational_free_energy_meV_per_atom": {"50 K": 39, "100 K": 34, "200 K": 14, "298 K": -15, "600 K": -147, "1000 K": -381}, "vibrational_entropy_J_per_K_mol_atoms": {"50 K": 5.7, "100 K": 13.3, "200 K": 24.9, "298 K": 33.2, "600 K": 49.5, "1000 K": 62.0}, "isochoric_heat_capacity_J_per_K_mol_atoms": {"50 K": 8.2, "100 K": 13.7, "200 K": 19.6, "298 K": 22.0, "600 K": 24.1, "1000 K": 24.6}, "isochoric_specific_heat_at_298_K_J_per_g_K": 0.355, "mean_on_site_force_constant_N_per_m": {"Si": 254, "Se": 148}, "rms_displacement_along_one_axis_at_298_K_Å": {"Si": 0.132, "Se": 0.147}, "rms_displacement_along_one_axis_at_0_K_Å": {"Si": 0.052, "Se": 0.05}, "rms_displacement_by_axis_at_298_K_Å": {"Si": {"a": 0.146, "b": 0.126, "c": 0.126}, "Se": {"a": 0.16, "b": 0.138, "c": 0.145}}}, "measured": ["Measured on SiSe2 (bulk chain structure of edge-sharing tetrahedra, Ibam): highest zone-centre phonon 515 cm⁻¹ (Raman).", "Measured on SiSe2 (phase not stated): standard entropy 94.2 J/(mol K) (298 K).", "Measured on SiSe2 (phase not stated): standard entropy 94.2 J/(mol K), or 31.4 J/(K·mol of atoms) (298 K)."], "structure": {"cell": {"a": 6.302, "b": 16.984, "c": 6.173, "beta": 100.23}, "sites": [["Si", "4e", 0.1231, 0.0644, 0.1221], ["Si", "4e", 0.3649, 0.1951, 0.3578], ["Se", "4e", 0.0084, 0.0488, 0.7524], ["Se", "4e", -0.0024, 0.6809, 0.2584], ["Se", "4e", 0.4929, 0.1918, 0.7288], ["Se", "4e", 0.4856, 0.0778, 0.2434]], "relaxed_in": "r²SCAN+rVV10", "starting_structure": "a calculated one from the Materials Cloud three-dimensional crystals database, as copied in the data set Massive Atomic Diversity"}, "ground_state": {"method": "r²SCAN+rVV10", "program": "dft", "energy_above_hull_meV_per_atom": 0, "magnetic_order": "none"}, "notes_on_the_results": {"notes": ["The optical frequencies at Γ are without the shift of the longitudinal modes, which takes none above the highest.", "The zone's boundary is listed only where a wave doubles the cell. The softest mode there has 86% of its kinetic energy on Se and 14% on Si, and moves the atoms mostly along a.", "The displacements are rough, since they rest on long waves that slide layers, chains or molecules past one another."]}, "run_times": {"this_property": ["r²SCAN+rVV10 single point, 163 runs: from 23 s (24 atoms, 48 k-points) to 2.4 min (48 atoms, 24 k-points) on 16 vCPUs, summing to 2.5 h.", "r²SCAN DFPT permittivity and Born charges with their ground state (24 atoms, 30 k-points, further k-points of its own for the field's response): 68 s on 16 vCPUs (AMD EPYC).", "phonopy, phonon spectrum and thermal properties from given force constants (24 atoms): 6 s on 4 vCPUs (AMD EPYC).", "phonopy, phonon density of states from given force constants (24 atoms): 3 s on 4 vCPUs (AMD EPYC).", "phonopy, phonon dispersion from given force constants (24 atoms): 3 s on 4 vCPUs (AMD EPYC).", "Together these used 40 vCPU-hours."]}}